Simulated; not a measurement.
{"formula": "Cu2ScTe3", "space_group": "C2/m", "property": "electric field gradients and quadrupole couplings", "method": {"name": "r²SCAN+rVV10", "program": "dft", "known_error": "In our tests on 74 crystals, 83 quadrupole couplings of various elements lay typically 10% from the measured ones, and within 25% four times in five, though small ones can be far off."}, "notes": ["The gradients are for atoms at rest. Vzz is the tensor's principal value of largest size. A coupling is the size of eQVzz/h, for the isotope's tabulated quadrupole moment Q (Stone, IAEA, INDC(NDS)-0833, 2021). A site's number counts its element's sites in the structure's order.", "Spin–orbit coupling is left out, which can move the gradients at and beside Te. In our tests it moved some heavy elements' by next to nothing, and Bi's in Bi₂Se₃ by over half."], "caution": "Some of these results are doubtful; see the notes after them.", "structure": {"cell": {"a": 20.52, "b": 3.982, "c": 7.3, "beta": 98.03}, "sites": [["Cu", "4i", 0.0461, 0, 0.1503], ["Cu", "4i", 0.2882, 0, 0.5788], ["Sc", "4i", 0.348, 0, 0.9561], ["Te", "4i", 0.0794, 0, 0.8232], ["Te", "4i", 0.251, 0, 0.2272], ["Te", "4i", 0.4147, 0, 0.6371]], "relaxed_in": "r²SCAN+rVV10", "starting_structure": "a calculated one from the Alexandria database"}, "values": {"sites": {"Cu1": {"Vzz_1e21_V_per_m2": 0.73, "asymmetry": 0.88, "Vzz_axis": "along b", "isotope": "63Cu", "quadrupole_coupling_size_MHz": 3.88, "highest_NQR_line_MHz": 2.18}, "Cu2": {"Vzz_1e21_V_per_m2": -2.48, "asymmetry": 0.24, "Vzz_axis": "towards a neighbouring Te", "isotope": "63Cu", "quadrupole_coupling_size_MHz": 13.2, "highest_NQR_line_MHz": 6.66}, "Sc": {"Vzz_1e21_V_per_m2": -1.77, "asymmetry": 0.21, "isotope": "45Sc", "quadrupole_coupling_size_MHz": 9.42, "highest_NQR_line_MHz": 2.01}, "Te1": {"Vzz_1e21_V_per_m2": -13.1, "asymmetry": 0.9}, "Te2": {"Vzz_1e21_V_per_m2": -14.2, "asymmetry": 0.09}, "Te3": {"Vzz_1e21_V_per_m2": 22.6, "asymmetry": 0.95}}}, "ground_state": {"method": "r²SCAN+rVV10", "program": "dft", "energy_above_hull_meV_per_atom": 9, "magnetic_order": "none"}, "notes_on_the_results": {"notes": ["By Löwdin's projections, Cu1's d orbitals hold 9.73 electrons, and dxy + dx²−y² − (dxz + dyz)/2 − dz² is −0.01, with z along the axis of Vzz; Cu2's d orbitals hold 9.79 electrons, and dxy + dx²−y² − (dxz + dyz)/2 − dz² is −0.01, with z along the axis of Vzz. These counts move charge from anions to cations, so they compare only between sites with like neighbours, and to about 0.03 electron. A positive imbalance makes Vzz more positive, but uneven p orbitals, which aren't counted, often outweigh it.", "At Sc, Te1, Te2 and Te3, a coarser mesh of k-points may change the gradient by up to a quarter, or by 0.04 × 10²¹ V/m² where it is small.", "Where the asymmetry is near 1, Vzz's sign and axis say little."]}, "run_times": {"this_property": ["r²SCAN+rVV10 single point with electric field gradients, 2 runs (12 atoms): 27 s (360 k-points) and 41 s (756 k-points) on 16 vCPUs (AMD EPYC).", "r²SCAN+rVV10 single point (12 atoms, 360 k-points): 33 s on 16 vCPUs (AMD EPYC).", "Together these used 27 vCPU-minutes."]}}